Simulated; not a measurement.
{"material": "amorphous Al₅₇Ca₄₃ oxide", "family": "silicate glasses and oxynitrides", "design": {"base": "Al", "second": "Ca", "second_percent": 43, "third": null, "third_percent": 0, "fourth": null, "fourth_percent": 0, "nitrogen": 0}, "nominal_atomic_percent": {"Al": 24.95, "Ca": 18.82, "O": 56.24}, "method": "The learned potential PET-MAD-S 1.6 cooled 6 melts of about 99 atoms (starting temperature 3400 to 4000 K) at 74 to 87 K/ps, with its pressure corrected to DFT's, to 45% of their starting temperature, and then to 300 K in a few ps. r²SCAN+rVV10 then relaxed each glass's atoms and volume at 0 K. Springs kept the hot anions from pairing. So fast a quench leaves more disorder than a real glass has, and the composition may really crystallise or unmix. VASP then calculated the cells in r²SCAN+rVV10 at one k-point, without spin. A cell counts as relaxed if no force is over 0.15 eV/Å. A learned potential proposes how the ions follow a strain or a field, and directions in which it slides are pinned. That can leave one cell's modulus a fifth too high. The moduli are Voigt's averages, an upper bound. Neighbours are counted within 1.32 times the cation's usual distance to its three nearest anions, and their means are over the cations. The mean bond length averages each kind of bond's median. The formation energy is from the elements' crystals and molecules, whose runs had their own cutoff and k-meshes, with no correction. The electrons' responses are plain r²SCAN's. The spectrum is of independent electrons on a finer mesh, with the empty bands raised by HSE06's shift. Tauc's line is fitted where α is 30,000 to 200,000 per cm, and no gap is given where it ends well below the cells' lowest transitions. The index is at 633 nm, from ε∞ in a finite field, with that spectrum's dispersion.", "check_against_measurements": {"summary": "Against measurements on dense films and bulk glasses of oxides and oxynitrides, this method's mean error, and its root-mean-square error in a change, were: density 1% low and 5% (45 cases); Young's modulus 18% low and 21% (29 cases); index 1% high and 3% (34 cases); dielectric constant κ 3% low and 37% (76 cases); Tauc gap 13% low and 23% (31 cases, and 1 with no value). Over amorphous materials of all sorts, they were 1% high and 2% for 50 bond lengths, and 1% high and 13% for 53 coordination numbers. No formation energy or thermal conductivity was compared.", "properties": {"density": {"bar": "met", "least_change_taken_as_resolved": "12%"}, "Young's modulus": {"bar": "missed, with an error in a change of 21% (23% among films), against a bar of 11% and 64% for predicting no change", "least_change_taken_as_resolved": "26%"}, "refractive index": {"bar": "missed, with an error in a change of 4.1% among films, against a bar of 3.5% and 19% for predicting no change", "least_change_taken_as_resolved": "7%"}, "dielectric constant κ": {"bar": "missed, with an error in a change of 37% (45% among films), against a bar of 15% and 90% for predicting no change", "least_change_taken_as_resolved": "57%"}, "Tauc gap": {"bar": "missed, with an error in a change of 23%, against a bar of 9% and 39% for predicting no change", "least_change_taken_as_resolved": "26%"}, "mean bond length": {"bar": "missed, with an error in a change of 2.7% among films, against a bar of 2% and 22% for predicting no change", "least_change_taken_as_resolved": "4%"}, "mean coordination number": {"bar": "missed, with an error in a change of 13% (15% among films), against a bar of 10% and 69% for predicting no change", "least_change_taken_as_resolved": "17%"}}}, "density_g_per_cm3": {"mean": 2.932, "standard_error": 0.034, "cells": 6}, "youngs_modulus_gpa": {"mean": 96.08, "standard_error": 2.758, "cells": 6}, "refractive_index": {"mean": 1.7, "standard_error": 0.01, "cells": 4}, "static_dielectric_constant": {"mean": 10.244, "standard_error": 0.38, "cells": 4}, "tauc_gap_ev": {"mean": 5.41, "standard_error": 0.05, "cells": 4}, "mean_coordination": {"mean": 4.942, "standard_error": 0.065, "cells": 6}, "mean_bond_length_angstrom": {"mean": 2.094, "standard_error": 0.005, "cells": 6}, "formation_energy_ev_per_atom": {"mean": -3.276, "standard_error": 0.003, "cells": 6}, "reuss_lower_bound_on_youngs_modulus_gpa": 89.854, "neighbours": {"Al": {"O": {"number": 4.122, "median_distance_angstrom": 1.763}}, "Ca": {"O": {"number": 6.027, "median_distance_angstrom": 2.394}}, "O": {"Al": {"number": 1.826, "median_distance_angstrom": 1.763}, "Ca": {"number": 2.021, "median_distance_angstrom": 2.394}}}, "spectrum": {"note": "Near and below the gap it includes the defect states that so fast a quench leaves.", "photon_energy_ev": [4.4, 4.9, 5.4, 5.9, 6.4, 6.9, 7.4, 7.9, 8.4], "epsilon_2": [0.0, 0.003, 0.029, 0.112, 0.27, 0.492, 0.841, 1.301, 1.98]}, "notes_on_the_results": {"remarks": ["HSE06's highest filled and lowest empty levels at Γ, which may be a defect's, lie 4.86, 5.10, 4.91, 5.11 eV apart in the cells. It puts the six levels on each side of the gap 1.15 eV further apart, on average, than r²SCAN does.", "Tauc's line is fitted to the cells' mean r²SCAN spectrum of independent electrons, raised by that much, where α is 30,000 to 200,000 cm⁻¹. α first reaches 10,000 cm⁻¹ at 5.80 eV and 100,000 cm⁻¹ at 7.05 eV.", "The cells' own indices are 1.671, 1.703, 1.705, 1.721, and those cells' mean density is 2.953 g/cm³."]}, "run_times": ["melt and quench on the learned potential PET-MAD-S 1.6 (with VASP's single points, to correct its pressure), 6 runs (96 to 103 atoms): 3,314 to 5,915 s each on 4 vCPUs (AMD EPYC, Intel Xeon).", "r²SCAN+rVV10 relaxation in VASP, 6 runs (96 to 103 atoms): 323 to 555 s each on 16 vCPUs (AMD EPYC, Intel Xeon).", "r²SCAN response to a field in VASP, 4 runs (96 to 103 atoms): 1,334 to 1,666 s each on 16 vCPUs (AMD EPYC, Intel Xeon).", "r²SCAN+rVV10 force constants in VASP, 4 runs (96 to 103 atoms): 508 to 750 s each on 16 vCPUs (AMD EPYC).", "r²SCAN+rVV10 elastic constants in VASP, 6 runs (96 to 103 atoms): 757 to 1,427 s each on 16 vCPUs (AMD EPYC, Intel Xeon).", "HSE06 levels in VASP, 4 runs (96 to 103 atoms): 96 to 240 s each on 16 vCPUs (AMD EPYC, Intel Xeon).", "r²SCAN optical spectrum in VASP, 4 runs (96 to 103 atoms): 452 to 889 s each on 16 vCPUs (AMD EPYC, Intel Xeon)."]}